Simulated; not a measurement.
{"film": "amorphous Ga–Zn oxide (Ga:Zn = 2:1)", "defect": "one added H", "method": "Plane-wave PAW DFT in VASP 6.6.1, with the potentials In_d, Ga_d_GW, Zn, O and H, at 450 eV, in a periodic amorphous cell of about 72 metal atoms, made self-consistent at the one k-point (¼, ¼, ¼). Each run begins with a rough one in PBEsol, which in a charged cell gives a BRMIX warning, as it starts from neutral atoms. Every run is a single point at a structure that r²SCAN relaxed in our DFT code, in a cell that a learned potential had quenched. A defect's structure is a minimum from a search about one site. It needn't be the lowest there, nor its charge the stable one. The cell has one defect for about 100 O, and a uniform background cancels any charge. Its O are matched to the perfect film's by the least movement, which also names any vacant site, and a distance from the defect is from the nearest of that site and its H. r²SCAN and LAK are meta-GGAs, and HSE06 is a screened hybrid. A quadrupole coupling, as NMR sees it, is C_Q = eQV_zz/h, where V_zz is the largest principal value in size of the electric field gradient at the nucleus, with the atoms at rest and no spin. η is that tensor's asymmetry, from 0 to 1, and near 1 the sign of C_Q means little. Q is 2.85783 for ²H, −25.58 for ¹⁷O, 772 for ¹¹⁵In, 107 for ⁷¹Ga and 122 for ⁶⁷Zn, in mb (Pyykkö, Mol. Phys. 116, 1328, 2018), the last good to 8%. The cores are frozen, so their polarisation is left out. The atoms described are any H, any hydroxyl's O, the nearest metal to any H on metal and, where electrons are trapped, the nearby metal or pair of metals whose spheres gain most s electrons in r²SCAN. Beside an H, those must also match the metals that hold the electrons in our DFT code. If that leaves no O or no metal, the most changed one is added, which is that within 4 Å whose 1s level the defect moves most, up or down. In, Ga and Zn count as bonded to O within 2.65, 2.35 and 2.5 Å, and to H within 2.45, 2.2 and 2.25, and H to O within 1.3.", "film's_making": "The film is modelled by 8 cubic, periodic and stoichiometric cells of 168 atoms, with no surface and no hydrogen of their own. A learned potential cooled each from a melt, at 10 K/ps from 1,900 to 700 K, at no pressure. r²SCAN relaxed the cells to zero pressure, though a cube keeps a shear stress of about 1 GPa, and aged them: it put a vacancy (neutral, and +2) or a proton at each O, or a hydride beside each metal atom, relaxed, undid that and relaxed again, and kept any form that was over 0.04 eV lower with no O–O or metal–metal bond. A wider search can still find lower ones. A sputtered or ALD film isn't made so, and its structure may differ.", "known_errors": "Against PySCF's r²SCAN with all electrons in 11 small molecules, the gradients at In, Ga and Zn were on average 10 to 12% too small with the usual potentials, and 2 to 4% with semicore ones, which free the next s and p shells. With either they were about 4% too small at O, and 3% too large at H. In four cells of amorphous InGaZnO₄, semicore potentials raised In's by 10%, Ga's by 9% and Zn's by 4%. No value here is corrected for that. In five defects' cells with the usual potentials, a cutoff of 600 eV or four k-points moved an element's in r²SCAN by under 1% on average. No larger cell was tried, and no second code has repeated a film.", "lab_check": "Against seven measured couplings of Zn, Ga and O in crystalline oxides and hydroxides, r²SCAN's median miss was 20%, which misses our bar of 15%, LAK's 20% and HSE06's 18%. r²SCAN's were 20 to 26% too small at three Ga, 43% at the one Zn, and up to 17% too large at three O. With semicore potentials, which we tried afterwards, its median miss was 18%. We found none at In or H, or in a film.", "series": "Quadrupole couplings: added H atoms in amorphous Ga–Zn oxide (Ga:Zn = 2:1)", "cell": {"name": "cell 3, site 167", "atoms_with_no_defect": "Ga48 Zn24 O96", "side_Å": 12.69, "film's_density_g/cm³": 5.08}, "charge": "−1", "hydrogen_is": "a hydroxyl", "atoms_within_4_Å_of_the_defect_or_described_below,_by_their_numbers_in_this_cell,_xyz_in_Å": "H 168: 0.00 0.00 0.00; O 155: 0.31 -0.82 -0.46; O 162: -0.67 1.54 0.26; Ga 22: -0.91 -0.87 -1.92; O 97: 2.21 1.03 -0.53; Zn 61: 0.48 -2.37 0.70; Ga 26: 2.48 0.22 1.10; Zn 68: 0.95 2.45 -0.92; Ga 18: -2.39 1.30 0.91; Ga 14: 0.17 2.36 1.70; O 167: 1.44 1.17 2.31; O 99: 2.22 -1.55 1.58; O 86: -3.12 -0.39 0.73; O 121: -0.34 0.33 -3.29; O 84: -1.19 -2.95 1.32; Ga 5: -3.16 -0.88 -1.06; Ga 32: 2.85 0.08 -2.01; O 134: -0.21 -2.42 -2.70; O 126: -2.29 0.91 2.71; O 120: 1.10 3.58 0.67; O 75: 2.04 -1.16 -3.07", "about_this_form": ["Its H is bonded as at charge +1, and metals nearby trap the two further electrons. Except in Ga-rich films with no In, such forms nearly always lie over their site's form at +1 in HSE06, even with the Fermi level at the conduction edge."], "nuclei": [{"nucleus": "²H of atom 168", "is": "a hydroxyl's H", "neighbours_(and_how_many_O_each_metal_has)": "nearest O at 0.988 and 1.70 Å; its O has Ga at 1.90 Å (3 O), Zn at 1.95 Å (4 O)", "C_Q_MHz": {"r²SCAN": 0.219, "LAK": 0.217, "HSE06": 0.22}, "η": {"r²SCAN": 0.09, "LAK": 0.09, "HSE06": 0.09}}, {"nucleus": "¹⁷O of atom 155", "is": "a hydroxyl's O", "neighbours_(and_how_many_O_each_metal_has)": "Ga at 1.90 Å (3 O), Zn at 1.95 Å (4 O); H at 0.988 Å", "from_the_defect_Å": 0.99, "in_the_perfect_film": "Ga at 1.80 Å (4 O), Zn at 1.91 Å (4 O), Ga at 1.99 Å (5 O)", "moved_from_there_Å": 0.48, "in_the_perfect_film_in_r²SCAN": {"C_Q_MHz": -5.0, "η": 0.86}, "C_Q_MHz": {"r²SCAN": 5.92, "LAK": 5.87, "HSE06": 6.04}, "η": {"r²SCAN": 0.68, "LAK": 0.79, "HSE06": 0.67}}, {"nucleus": "⁷¹Ga of atom 22", "is": "a metal with a share of the trapped electrons", "neighbours": "O at 1.87, 1.90 and 1.91 Å; nearest metal Ga at 2.41 Å", "from_the_defect_Å": 2.29, "in_the_perfect_film": "O at 1.80, 1.84, 1.84 and 1.91 Å; nearest metal Ga at 3.02 Å", "moved_from_there_Å": 1.11, "s_electrons_gained_in_r²SCAN": 0.12, "in_the_perfect_film_in_r²SCAN": {"C_Q_MHz": -19.8, "η": 0.89}, "C_Q_MHz": {"r²SCAN": -25.1, "LAK": -26.9, "HSE06": -26.5}, "η": {"r²SCAN": 0.37, "LAK": 0.33, "HSE06": 0.34}}, {"nucleus": "⁷¹Ga of atom 5", "is": "a metal with a share of the trapped electrons", "neighbours": "O at 1.85, 1.86 and 1.86 Å; nearest metal Ga at 2.41 Å", "from_the_defect_Å": 3.45, "in_the_perfect_film": "O at 1.80, 1.81, 1.81 and 1.89 Å; nearest metal Ga at 2.99 Å", "moved_from_there_Å": 1.26, "s_electrons_gained_in_r²SCAN": 0.07, "in_the_perfect_film_in_r²SCAN": {"C_Q_MHz": -16.2, "η": 0.83}, "C_Q_MHz": {"r²SCAN": 12.5, "LAK": 13.3, "HSE06": 13.1}, "η": {"r²SCAN": 0.63, "LAK": 0.77, "HSE06": 0.65}}], "other_atoms_within_4_Å": {"columns": "the atom (and its neighbours), its distance from the defect in Å, C_Q in MHz in the perfect film in r²SCAN, the same here in r²SCAN, LAK and HSE06, and η here in r²SCAN", "rows": ["O 162 (Ga2Zn) 1.70 5.85 4.26 3.94 4.46 0.47", "O 97 (Ga2Zn) 2.49 5.14 6.16 5.82 6.30 0.34", "Zn 61 (4 O) 2.52 -30.0 -22.4 -22.6 -23.5 0.97", "Ga 26 (4 O, was 5 O) 2.72 -17.4 -13.9 -13.9 -14.4 0.72", "Zn 68 (4 O) 2.78 24.9 30.7 31.3 31.3 0.64", "Ga 18 (4 O) 2.86 20.9 14.3 14.4 14.8 0.58", "Ga 14 (4 O) 2.91 10.1 -10.3 -10.5 -10.9 0.41", "O 167 (Ga3) 2.96 5.85 5.63 5.19 5.86 0.25", "O 99 (Ga2Zn) 3.13 5.14 5.96 5.54 6.18 0.30", "O 86 (Ga3) 3.22 3.97 5.47 5.07 5.71 0.40", "O 121 (Ga3) 3.32 5.73 5.68 5.38 5.84 0.50", "O 84 (Zn3) 3.44 5.50 5.59 5.22 5.75 0.57", "Ga 32 (4 O) 3.49 5.6 -14.2 -14.4 -15.0 0.84", "O 134 (Ga2Zn) 3.63 6.14 3.74 3.52 3.90 0.37", "O 126 (Ga3) 3.66 3.56 3.85 3.50 4.06 0.22", "O 120 (Ga2Zn) 3.81 4.87 5.00 4.61 5.18 0.44", "O 75 (Ga2Zn, was Ga3) 3.86 4.84 5.63 5.39 5.73 0.41"]}, "run_times": ["r²SCAN ground state, with core levels and field gradients, in VASP, 2 runs (168 to 169 atoms): 376 to 660 s each on 16 vCPUs (Intel Xeon).", "LAK ground state, with core levels and field gradients, in VASP (169 atoms): 520 s on 16 vCPUs (Intel Xeon).", "HSE06 ground state, with core levels and field gradients, in VASP (169 atoms): 3,142 s on 16 vCPUs (AMD EPYC)."]}